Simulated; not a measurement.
{"formula": "Ag2In2Se3S", "space_group": "C2", "property": "Raman spectrum", "method": {"name": "harmonic modes at Γ, from force constants by displacements in r²SCAN+rVV10, and Born charges and Raman tensors by perturbation theory in r²SCAN, with Placzek's formula for a powder's areas at 532 nm and 300 K, off resonance", "program": "The DFT code, with our own scripts for the modes, their symmetries and their areas", "known_error": "In our tests on 40 insulators, half of 110 measured Raman lines were met within 1.4%, and nine in ten within 7%."}, "notes": ["Strongest means of largest area. Widths aren't calculated, and a narrow line may stand taller.", "Stability away from Γ wasn't calculated.", "The remaining notes are on the crystal's structure and ground state.", "r²SCAN+rVV10 puts Cu's and Ag's filled d levels too high, so such a compound's gap is typically 0.6 to 1.1 eV too narrow, and can close."], "caution": "Some of these results are doubtful; see the notes after them.", "structure": {"cell": {"a": 13.032, "b": 6.131, "c": 5.966, "beta": 117.44}, "sites": [["Ag", "4c", 0.1118, 0, 0.8065], ["In", "4c", 0.1266, 0.5084, 0.3721], ["Se", "2a", 0, 0.7637, 0], ["Se", "4c", 0.2403, 0.2386, 0.2365], ["S", "2b", 0, 0.292, 0.5]], "relaxed_in": "r²SCAN+rVV10", "starting_structure": "a calculated one, made by putting other elements into a structure from the Materials Project or the Crystallography Open Database and relaxing it with the learned potential PET-OMat"}, "values": {"lines_allowed_by_symmetry": 21, "strongest_line_cm-1": null, "strongest_line_percent_of_area": null, "strongest_line_efficiency_1e-9_per_cm_per_sr": null, "total_efficiency_1e-9_per_cm_per_sr": null, "lines": [{"frequency_cm-1": 25, "symmetry": "A", "area_percent_of_strongest": null, "kinetic_energy_and_motion": "Ag 76%"}, {"frequency_cm-1": 30, "symmetry": "B", "area_percent_of_strongest": null, "kinetic_energy_and_motion": "Ag 67%, Se 19%"}, {"frequency_cm-1": 45, "symmetry": "B", "area_percent_of_strongest": null, "kinetic_energy_and_motion": "Ag 49%, In 31%, Se 17%"}, {"frequency_cm-1": 51, "symmetry": "A", "area_percent_of_strongest": null, "kinetic_energy_and_motion": "Ag 70%, Se 16%"}, {"frequency_cm-1": 63, "symmetry": "B", "area_percent_of_strongest": null, "kinetic_energy_and_motion": "In 54%, Ag 29%"}, {"frequency_cm-1": 63, "symmetry": "A", "area_percent_of_strongest": null, "kinetic_energy_and_motion": "In 51%, Se 27%, Ag 21%"}, {"frequency_cm-1": 98, "symmetry": "B", "area_percent_of_strongest": null, "kinetic_energy_and_motion": "Ag 40%, In 34%, Se 25%"}, {"frequency_cm-1": 112, "symmetry": "A", "area_percent_of_strongest": null, "kinetic_energy_and_motion": "Ag 40%, In 36%, Se 24%"}, {"frequency_cm-1": 131, "symmetry": "A", "area_percent_of_strongest": null, "kinetic_energy_and_motion": "In 48%, Ag 27%, Se 24%"}, {"frequency_cm-1": 144, "symmetry": "B", "area_percent_of_strongest": null, "kinetic_energy_and_motion": "Se 69%, Ag 26%"}, {"frequency_cm-1": 156, "symmetry": "A", "area_percent_of_strongest": null, "kinetic_energy_and_motion": "Se 63%, Ag 32%"}, {"frequency_cm-1": 159, "symmetry": "B", "area_percent_of_strongest": null, "kinetic_energy_and_motion": "Se 85%"}, {"frequency_cm-1": 177, "symmetry": "A", "area_percent_of_strongest": null, "kinetic_energy_and_motion": "Se 78%, In 19%"}, {"frequency_cm-1": 194, "symmetry": "B", "area_percent_of_strongest": null, "kinetic_energy_and_motion": "Se 87%"}, {"frequency_cm-1": 197, "symmetry": "B", "area_percent_of_strongest": null, "kinetic_energy_and_motion": "In 43%, Se 40%"}, {"frequency_cm-1": 206, "symmetry": "A", "area_percent_of_strongest": null, "kinetic_energy_and_motion": "Se 55%, In 45%"}, {"frequency_cm-1": 212, "symmetry": "B", "area_percent_of_strongest": null, "kinetic_energy_and_motion": "Se 57%, In 35%"}, {"frequency_cm-1": 215, "symmetry": "A", "area_percent_of_strongest": null, "kinetic_energy_and_motion": "Se 66%, In 34%"}, {"frequency_cm-1": 226, "symmetry": "B", "area_percent_of_strongest": null, "kinetic_energy_and_motion": "S 61%, Se 23%; stretches Ag–S"}, {"frequency_cm-1": 292, "symmetry": "A", "area_percent_of_strongest": null, "kinetic_energy_and_motion": "S 87%; stretches Ag–S and In–S"}, {"frequency_cm-1": 312, "symmetry": "B", "area_percent_of_strongest": null, "kinetic_energy_and_motion": "S 89%; stretches In–S"}], "optical_modes_by_where_symmetry_allows_them": {"Raman and infrared": "10A + 11B"}, "mean_electronic_permittivity": 7.71}, "ground_state": {"method": "r²SCAN+rVV10", "program": "dft", "energy_above_hull_meV_per_atom": 2, "magnetic_order": "none"}, "notes_on_the_results": {"notes": ["In r²SCAN+rVV10 the least direct gap is only 0.60 eV, which is too small for us to rely on a response of third order. So the lines' areas are unsettled, and nothing that rests on them counts as a value.", "Its lines under 50 cm⁻¹ aren't counted among the strongest, in the shares or in the efficiencies. They lie close to the laser's own line, and their areas go nearly as the inverse square of an unsure frequency. As calculated, and in percent of the strongest line above 50 cm⁻¹, those areas are 38 at 25, 18 at 30 and 7 at 45 cm⁻¹.", "By the unsettled areas, the line of largest area above 50 cm⁻¹, at 177 cm⁻¹ and of symmetry A, has an efficiency of 10385 × 10⁻⁹ per cm and steradian, and 49% of the area of all the transverse lines above 50 cm⁻¹. Together, they have 21063 in the same unit.", "With a least direct gap of only 0.60 eV in r²SCAN+rVV10, the Raman strengths are rough, and in our test a gap of 1.2 eV gave ZnO the wrong strongest line. They grow fast as a gap narrows, so any error in the gap shows in them, and a laser of 2.33 eV that is near the real gap, or above it, gives other strengths, by resonance.", "Polar modes are given at their transverse frequencies, with only the Raman area that is scattered within about 15 cm⁻¹ of those. Their longitudinal and oblique waves scatter at other frequencies, up to 330 cm⁻¹, and are left out of the lines, the total and the shares."]}, "run_times": {"this_property": ["r²SCAN+rVV10 finite-difference Γ-point phonons with their ground state (8 atoms, 200 k-points): 3.0 min on 16 vCPUs (AMD EPYC).", "r²SCAN DFPT permittivity and Born charges with their ground state (8 atoms, 200 k-points, further k-points of its own for the field's response): 90 s on 16 vCPUs (AMD EPYC).", "r²SCAN DFPT Raman tensors and χ⁽²⁾ with their ground state (8 atoms, 4×4×4 k-mesh, 7×7×7 k-mesh for the density and further k-points of its own for the field's response): 23 min on 16 vCPUs (AMD EPYC).", "Together these used 7.4 vCPU-hours."]}}